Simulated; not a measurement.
{"formula": "Sr2MnZrO6", "space_group": "Fm-3m", "property": "surface energy and band edges", "of": {"face": "(3 1 1)", "terminations": ["SrO (out of SrO3), with Mn at 0.63 Å beneath it as cut", "2 O (out of SrO3), with Zr at 0.62 Å beneath it as cut"]}, "method": {"name": "r²SCAN+U (U = 1.7 eV on Mn) on a slab, with HSE06 for the band edges that are marked so", "program": "dft", "known_error": "Magnets with a gap are untested, and on ten faces of other crystals ionisation energies were on average 0.8 eV too low in r²SCAN and 0.4 eV off in HSE06, and up to 1.7 and 1.1 too low. No slab in those tests had a U."}, "notes": ["The slab was started in the crystal's magnetic order, and no other was tried at the face.", "The band edges are the crystal's own, and leave out the face's states in the gap, which either side may hold.", "The moments are sizes, for each element's outermost atoms, however deep those lie. Each is within a sphere whose radius is about 0.4 of its atom's shortest bond, so a change in that bond at the face changes the value by that alone.", "The cut isn't flat, but goes round some atoms.", "The cut breaks 26.9 Sr–O (2.80 Å), 7.7 Mn–O (1.90 Å) and 1.9 Zr–O (2.06 Å) bonds per nm², for the two new faces together.", "The slab's two sides differ, so its energy and stress are their means, and any pair of numbers is in the order of the terminations.", "With a U, the d or f electrons at a face may have several states, and no other was sought.", "The slab is bare and stoichiometric. A learned potential (PET-OMat) chose its cut and starting positions, from which r²SCAN+U relaxed it, with its middle held. A reconstruction may have been missed.", "The remaining notes are on the crystal's structure and ground state.", "In our tests on oxides, the gap in r²SCAN with a U missed measured ones by 0.5 eV on average, and was about as often too wide as too narrow.", "r²SCAN+U can choose the wrong magnetic order, or give one to a crystal that really has none."], "caution": "Some of these results are doubtful; see the notes after them.", "values": {"mean_surface_energy_J_per_m2": 1.71, "ionisation_energy_eV": [4.37, 6.44], "electron_affinity_eV": [2.11, 4.19], "ionisation_energy_hse06_eV": [5.02, 7.19], "electron_affinity_hse06_eV": [1.65, 3.83], "filled_surface_states_above_valence_top_eV": 0.56, "empty_surface_states_below_conduction_bottom_eV": 0.47, "mean_tensile_surface_stress_averaged_over_directions_N_per_m": -0.1, "outer_atoms_move_out_from_slab_middle_A": [{"O": -0.1, "Sr": -0.17}, {"O": {"least": 0.19, "greatest": 0.53}}], "moment_within_spheres_of_topmost_atoms_μB": [{"Mn": 3.75}, {"Mn": 2.43}], "their_moment_within_spheres_in_the_crystal_μB": [{"Mn": 2.56}, {"Mn": 2.56}]}, "structure": {"cell": {"a": 7.918}, "sites": [["Sr", "8c", 0.25, 0.25, 0.25], ["Mn", "4a", 0, 0, 0], ["Zr", "4b", 0.5, 0.5, 0.5], ["O", "24e", 0.2394, 0, 0]], "relaxed_in": "r²SCAN+U (U = 1.7 eV on Mn)", "starting_structure": "a calculated one from the Materials Project", "slab": {"atoms": 160, "thickness_A": 19.1, "surface_cell": {"a": 9.7, "b": 11.2, "gamma": 106.8}}}, "ground_state": {"method": "r²SCAN+U", "program": "dft", "energy_above_hull_meV_per_atom": 0, "magnetic_order": "antiferromagnetic"}, "notes_on_the_results": {"notes": ["Relaxing forms new O–O bonds of 1.51 Å.", "It moves O atoms by up to 1.2 Å, so the values are of a face that has rearranged, and may no longer end as it was cut.", "Another cut of this face gives 1.56 J/m², as the mean of its two sides.", "The remaining notes are on the crystal's structure and ground state.", "In rougher runs, whose k-points may differ, another magnetic order lies only 0.7 meV per Mn above the one that is given, and has a gap in r²SCAN+U that is about 0.5 eV wider."]}, "run_times": {"this_property": ["The learned potential PET-OMat, first guess at the structure, which DFT may not use (20 atoms): 11 s on 4 vCPUs (AMD EPYC).", "The learned potential PET-OMat, screening and relaxations of candidate slabs, 5 runs: from 7 s (at most 96 atoms) to 6.4 min (at most 200 atoms, 1 face) on 16 vCPUs (AMD EPYC), summing to 20 min.", "r²SCAN+U single point, 13 runs (spin-polarised): from 15 s (40 atoms, 9 k-points, cell with vacuum) to 14 min (160 atoms, 6 k-points, cell with vacuum) on 16 vCPUs, summing to 40 min.", "r²SCAN+U single point, 4 runs (spin-polarised): from 51 s (40 atoms, 9 k-points, cell with vacuum) to 2.5 min (40 atoms, 16 k-points, cell with vacuum) on 4 vCPUs, summing to 5.4 min.", "r²SCAN+U single point (100 atoms, 6 k-points, spin-polarised, cell with vacuum): 7 s on one H100 GPU.", "r²SCAN+U relaxation in a fixed cell (40 atoms, 9 k-points, spin-polarised, cell with vacuum, 5 steps): 1.9 min on 4 vCPUs (Intel Xeon Platinum 8488C).", "r²SCAN+U relaxation in a fixed cell, 6 runs (spin-polarised, cell with vacuum): from 24 s (60 atoms, 9 k-points, 6 steps) to 13 min (160 atoms, 4 k-points, 9 steps) on 16 vCPUs, summing to 25 min.", "r²SCAN+U relaxation in a fixed cell (100 atoms, 4 k-points, spin-polarised, cell with vacuum, 7 steps): 9 s on one H100 GPU.", "r²SCAN+U single point with band energies, 4 runs (spin-polarised, cell with vacuum): from 68 s (60 atoms, 16 k-points, bands at 17 k-points) to 18 min (160 atoms, 6 k-points, bands at 14 k-points) on 16 vCPUs, summing to 34 min.", "r²SCAN+U single point with band energies (20 atoms, 32 k-points, bands at 1 k-point, spin-polarised): 21 s on 4 vCPUs (Intel Xeon).", "HSE06 single point, 5 runs (spin-polarised): from 27 s (20 atoms, 32 k-points) to 14 min (100 atoms, 4 k-points, cell with vacuum) on 16 vCPUs, summing to 35 min.", "Together these used 42 vCPU-hours and 16 s of an H100.", "These runs were for 4 cuts of its faces together."]}}